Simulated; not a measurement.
{"property": "charge levels of a point defect", "host": "cubic BN", "formula": "BN", "space_group": "F-43m", "defect": "C on a site of N", "symbol": "C_N", "method": "The defects' values and the gaps are calculated by DFT, and not measured. The main ones are the hybrid HSE06's, with PBE0's and r²SCAN's beside them where those were obtained. The program is the DFT code, a plane-wave PAW code, at 420 eV, with one mean-value k-point in each supercell. In every functional the cell is held at r²SCAN's lattice, and the host's sites and the distances between them are r²SCAN's. At each charge r²SCAN relaxed many starts in the small cell (sites, bonds made or broken, spins and random moves), and the best of those in the main cell. HSE06 then relaxed the best few at the charges that might be stable, with further starts where a carrier might settle on one atom. PBE0, whose gap is wider, relaxed HSE06's lowest states again. Charged cells have Kumagai and Oba's correction (Phys. Rev. B 89, 195205), by our own code, with the static permittivity. Band edges are the perfect crystal's in the same functional, a hybrid's from a coarse mesh plus r²SCAN's change to a fine one, and they aren't shifted to the measured gap. As a check of the size, r²SCAN's lowest structures were relaxed again in the large cell. There is no spin–orbit coupling, dispersion term or vibrational energy. Each run's spin is collinear and fixed. Open shells with no net spin were tried only on dangling bonds in a covalent crystal, or where some moments had turned over by themselves. Holes on separate anions were mostly tried only with parallel spins, so their net spin is undecided.", "known_error": "Against 60 measured levels of pairs, most of them in Si and none a deep one in an oxide, this method's HSE06 missed by 0.09 eV on average and by at most 0.42, so close levels or spins may be in the wrong order, and 14 of the 60 came out metastable or at or beyond a band's edge. Against 18 measured binding energies HSE06 missed by 0.21 eV on average and by at most 0.74, nearly always binding too strongly. Other functionals' values weren't checked against measurements. Levels in wide-gap oxides and nitrides are probably less sure, since they move with the share of exact exchange. The large cell moved about 95% of r²SCAN's levels and bindings by 0.09 eV or less, though it tends to move a layered host's further. Searching 61 defects again, with three times the random moves, found a lower state in HSE06 for 5 of them, by 0.2 to 0.5 eV, and at 7 of 183 stable charges.", "definitions": "Each charge has the lowest sites, shape and spin that were found for it, so a level may join states on unlike sites. Levels are thermodynamic. Stable charges, structures and unlabelled values are HSE06's. A level at or just beyond an edge is of a localised state, and may lie inside the real gap, above all where HSE06's is too narrow. Another functional's values are for the same charges, from its own valence band, and may lie outside its own gap. They're left out where no such state was obtained in it, or its lowest isn't counted. A state isn't counted if a carrier has over 30% of its weight spread on the far half of the atoms, so shallow, hydrogen-like levels are missing, and such a donor or acceptor shows as charged across the gap. Nor is one in which the host breaks down at an extreme charge, by joining its anions with more holes than the parts bring or by further atoms leaving their sites, though most that have a milder charge's shape do count, as do most pairs with v_O at +2. Such states weren't searched in full. A state's energy is its cell's less the perfect cell's, with its electrons exchanged at the valence band's top and no reservoir for its atoms. Its nearest atoms are in Å from its middle. An atom's moment is the spin in its share of the cell, which can be a neighbour's dangling bond's. A small v is a vacancy.", "notes_with_values_in_HSE06_unless_they_name_another_method": [], "band_gap_eV": {"HSE06": 5.79, "PBE0": 6.56, "r2SCAN": 5.0}, "stable_charges_in_HSE06": [1, 0, -1], "charge_transition_levels": [{"transition": "(+1/0)", "above_valence_band_eV": {"HSE06": 0.31, "PBE0": 0.67, "r2SCAN": -0.09, "r2SCAN_in_the_large_cell": -0.11}, "below_conduction_band_in_HSE06_eV": 5.48}, {"transition": "(0/-1)", "above_valence_band_eV": {"HSE06": 1.0, "PBE0": 1.36, "r2SCAN": 0.59, "r2SCAN_in_the_large_cell": 0.58}, "below_conduction_band_in_HSE06_eV": 4.79}], "states": [{"method": "HSE06", "charge": 1, "stable_for_fermi_levels_eV": [0.0, 0.31], "net_spin_μB": 0, "structure": "One C lies on a 4-fold site of N, with 3 B at 1.55 to 1.56 Å.", "energy_eV": {"HSE06": 137.541}, "of_which_Kumagai_Oba_correction_eV": 0.226, "nearest_atoms": ["C 0.00 0.00 0.00", "B -1.11 0.77 0.77", "B 0.77 -1.11 0.77", "B 0.78 0.77 -1.10", "B -1.22 -1.22 -1.22"], "next_state_found": {"method": "HSE06", "higher_by_eV": {"HSE06": 0.09}, "net_spin_μB": 0, "structure": "One C lies on a 4-fold site of N, with 3 B at 1.56 Å."}}, {"method": "HSE06", "charge": 0, "stable_for_fermi_levels_eV": [0.31, 1.0], "net_spin_μB": 1, "structure": "One C lies on a 4-fold site of N, with 4 B at 1.56 to 1.75 Å. Its largest moments, in μB, are 0.39 on C and 0.17 on B.", "energy_eV": {"HSE06": 137.853}, "of_which_Kumagai_Oba_correction_eV": 0, "nearest_atoms": ["C 0.00 0.00 0.00", "B 0.86 0.86 -0.98", "B -0.99 0.85 0.86", "B 0.86 -0.99 0.86", "B -1.01 -1.01 -1.00"]}, {"method": "HSE06", "charge": -1, "stable_for_fermi_levels_eV": [1.0, 5.79], "net_spin_μB": 0, "structure": "One C lies on a 4-fold site of N, with 4 B at 1.55 Å.", "energy_eV": {"HSE06": 138.854}, "of_which_Kumagai_Oba_correction_eV": 0.267, "nearest_atoms": ["C 0.00 0.00 0.00", "B -0.90 0.90 0.90", "B 0.90 0.90 -0.90", "B -0.90 -0.90 -0.90", "B 0.90 -0.90 0.90"]}], "search": {"charges_tried": [-3, -2, -1, 0, 1, 2, 3, 4, 5], "r2SCAN_relaxations_in_the_small_cell": 427, "r2SCAN_relaxations_in_the_main_cell": 38, "HSE06_relaxations": 13}, "host_crystal": {"lattice": "relaxed in r²SCAN", "primitive_cell_Å": ["1.8048 -1.8048 0.0000", "-1.8048 0.0000 -1.8048", "1.8048 1.8048 0.0000"], "atoms_Å": ["B 0.0000 0.0000 0.0000", "N 0.9024 -0.9024 -0.9024"], "static_permittivity_in_r2SCAN_xx_yy_zz": [6.9, 6.9, 6.9], "supercells": {"small": {"atoms": 96, "nearest_image_Å": 8.8}, "main": {"atoms": 216, "nearest_image_Å": 10.8, "matrix": [[-3, 0, 3], [-3, 0, -3], [-3, -6, -3]], "k_point": [0.23, -0.23, -0.25]}, "large": {"atoms": 512, "nearest_image_Å": 14.4}}}, "run_times": ["search of many r²SCAN relaxations, four at a time, in the small cell, 9 runs (96 atoms): 149 to 769 s each on 16 vCPUs (AMD EPYC).", "r²SCAN relaxation, in the main cell, 39 runs: 24 to 236 s each on 8 vCPUs (AMD EPYC).", "HSE06 band edges, in the primitive cell (2 atoms): 5 s on 32 vCPUs (AMD EPYC).", "r²SCAN band edges, in the primitive cell, 2 runs (2 atoms): 6 to 28 s each on 32 vCPUs (AMD EPYC).", "HSE06 relaxation, in the main cell, 14 runs: 4 to 17 s each on one H100.", "r²SCAN relaxation, in the large cell, 4 runs: 4 to 10 s each on one H100.", "PBE0 relaxation, in the main cell, 4 runs: 4 to 9 s each on one H100.", "PBE0 band edges, in the primitive cell (2 atoms): 5 s on 32 vCPUs (AMD EPYC)."]}